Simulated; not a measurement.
{"formula": "EuB6", "space_group": "Pm-3m", "property": "formation and cohesive energy", "units": {"formation energy": "eV per atom", "cohesive energy": "eV per atom"}, "notes": ["The measured volume is a single paper's, mostly at room temperature, and other papers' can differ from it by 1 or 2%.", "These energies are for 0 K, without zero-point motion, and without spin–orbit coupling unless their method names it.", "The starting structure is a measured one from the Crystallography Open Database, with 7 atoms in the primitive cell.", "Each ground state has the lowest of a few collinear magnetic orders, which needn't be the real crystal's.", "A method without structure_from relaxed the crystal itself. Its time sums all of its runs on this crystal, with any search of magnetic orders. A method with structure_from starts from that ground state, whose runs its time leaves out, and so does one with relaxed_again_from, which then relaxes the crystal by its own method. Runs on elements and free atoms, which many crystals share, are mostly left out too. Machines differ, so like runs' times can differ severalfold. K-points are counted before symmetry."], "calculated": {"the local density approximation": [{"method": "LDA", "program": "our DFT code", "notes": ["Its PAW files were made for PBE, and in tests two programs' LDA formation energies typically differed by 0.01 eV per atom, and by 0.02 in oxides."], "values": {"formation energy": -0.495}, "volume_above_measured_percent": -7.1, "magnetic_order": "antiferromagnetic", "vCPU_hours": 0.15, "longest_run": "Our DFT code, LDA single point with band energies (14 atoms, 864 k-points, bands at 160 k-points, spin-polarised): 16 s on 16 vCPUs (Intel Xeon)"}], "GGAs": [{"method": "AM05", "program": "VASP 6.6.1", "values": {"formation energy": -0.469}, "volume_above_measured_percent": -4.5, "magnetic_order": "antiferromagnetic, undecided"}, {"method": "BLYP", "program": "our DFT code", "values": {"formation energy": -0.511}, "volume_above_measured_percent": -0.3, "magnetic_order": "ferromagnetic, undecided", "vCPU_hours": 0.077, "longest_run": "Our DFT code, BLYP single point (14 atoms, 686 k-points, spin-polarised): 20 s on 4 vCPUs (AMD EPYC)"}, {"method": "PBE", "program": "VASP 6.6.1", "values": {"formation energy": -0.484}, "volume_above_measured_percent": -2.6, "magnetic_order": "ferromagnetic, undecided"}, {"method": "PBE", "program": "our DFT code", "values": {"formation energy": -0.483}, "volume_above_measured_percent": -2.5, "magnetic_order": "ferromagnetic, undecided", "vCPU_hours": 0.076, "longest_run": "Our DFT code, PBE single point (14 atoms, 686 k-points, spin-polarised): 20 s on 4 vCPUs (AMD EPYC)"}, {"method": "PBEsol", "program": "our DFT code", "values": {"formation energy": -0.484}, "volume_above_measured_percent": -4.5, "magnetic_order": "ferromagnetic, undecided", "vCPU_hours": 0.07, "longest_run": "Our DFT code, PBEsol single point (14 atoms, 686 k-points, spin-polarised): 21 s on 4 vCPUs (AMD EPYC)"}, {"method": "PBEsol", "program": "VASP 6.6.1", "values": {"formation energy": -0.484}, "volume_above_measured_percent": -4.6, "magnetic_order": "antiferromagnetic, undecided"}, {"method": "revPBE", "program": "our DFT code", "values": {"formation energy": -0.475}, "volume_above_measured_percent": -0.7, "magnetic_order": "ferromagnetic, undecided", "vCPU_hours": 0.079, "longest_run": "Our DFT code, revPBE single point (14 atoms, 686 k-points, spin-polarised): 20 s on 4 vCPUs (AMD EPYC)"}, {"method": "RPBE", "program": "our DFT code", "values": {"formation energy": -0.472}, "volume_above_measured_percent": -0.1, "magnetic_order": "ferromagnetic, undecided", "vCPU_hours": 0.072, "longest_run": "Our DFT code, RPBE single point (14 atoms, 686 k-points, spin-polarised): 20 s on 4 vCPUs (AMD EPYC)"}], "GGAs with dispersion forces": [{"method": "BEEF-vdW", "program": "VASP 6.6.1", "values": {"formation energy": -0.476}, "volume_above_measured_percent": -1.7, "magnetic_order": "ferromagnetic, undecided"}, {"method": "optB86b-vdW", "program": "VASP 6.6.1", "values": {"formation energy": -0.502}, "volume_above_measured_percent": -3.2, "magnetic_order": "ferromagnetic, undecided"}, {"method": "optB88-vdW", "program": "VASP 6.6.1", "values": {"formation energy": -0.515}, "volume_above_measured_percent": -2.8, "magnetic_order": "ferromagnetic, undecided"}, {"method": "PBE+D3", "program": "our DFT code", "values": {"formation energy": -0.501}, "volume_above_measured_percent": -4.8, "magnetic_order": "ferromagnetic, undecided", "vCPU_hours": 0.067, "longest_run": "Our DFT code, PBE+D3 single point (14 atoms, 686 k-points, spin-polarised): 24 s on 4 vCPUs (AMD EPYC)"}, {"method": "rev-vdW-DF2", "program": "VASP 6.6.1", "values": {"formation energy": -0.494}, "volume_above_measured_percent": -3.5, "magnetic_order": "ferromagnetic, undecided"}, {"method": "revPBE+D3", "program": "our DFT code", "values": {"formation energy": -0.502}, "volume_above_measured_percent": -5.2, "magnetic_order": "ferromagnetic, undecided", "vCPU_hours": 0.073, "longest_run": "Our DFT code, revPBE+D3 single point (14 atoms, 686 k-points, spin-polarised): 21 s on 4 vCPUs (AMD EPYC)"}, {"method": "rVV10", "program": "VASP 6.6.1", "values": {"formation energy": -0.5}, "volume_above_measured_percent": -2.7, "magnetic_order": "ferromagnetic, undecided"}, {"method": "vdW-DF-cx", "program": "VASP 6.6.1", "values": {"formation energy": -0.496}, "volume_above_measured_percent": -3.2, "magnetic_order": "ferromagnetic, undecided"}, {"method": "vdW-DF2", "program": "VASP 6.6.1", "values": {"formation energy": -0.509}, "volume_above_measured_percent": -0.1, "magnetic_order": "ferromagnetic, undecided"}, {"method": "vdW-DF3-opt2", "program": "VASP 6.6.1", "values": {"formation energy": -0.494}, "volume_above_measured_percent": -3.9, "magnetic_order": "ferromagnetic, undecided"}], "meta-GGAs": [{"method": "LAK", "program": "VASP 6.6.1", "values": {"formation energy": -0.513}, "volume_above_measured_percent": -1.2, "magnetic_order": "ferromagnetic, undecided"}, {"method": "r²SCAN", "program": "our DFT code", "values": {"formation energy": -0.55, "cohesive energy": 6.17}, "volume_above_measured_percent": -2.6, "magnetic_order": "ferromagnetic, undecided", "vCPU_hours": 0.18, "longest_run": "Our DFT code, r²SCAN single point (14 atoms, 686 k-points, spin-polarised): 23 s on 16 vCPUs (Intel Xeon)"}, {"method": "r²SCAN", "program": "VASP 6.6.1", "values": {"formation energy": -0.555, "cohesive energy": 6.16}, "volume_above_measured_percent": -2.9, "magnetic_order": "ferromagnetic, undecided"}, {"method": "r²SCAN+D3", "program": "our DFT code", "values": {"formation energy": -0.558}, "volume_above_measured_percent": -3.8, "magnetic_order": "ferromagnetic, undecided", "vCPU_hours": 0.19, "longest_run": "Our DFT code, r²SCAN+D3 single point (14 atoms, 686 k-points, spin-polarised): 20 s on 16 vCPUs (Intel Xeon)"}, {"method": "r²SCAN+D4", "program": "our DFT code", "values": {"formation energy": -0.557}, "volume_above_measured_percent": -3.5, "magnetic_order": "ferromagnetic, undecided", "vCPU_hours": 0.2, "longest_run": "Our DFT code, r²SCAN+D4 single point (14 atoms, 686 k-points, spin-polarised): 26 s on 16 vCPUs (AMD EPYC)"}, {"method": "r²SCAN+rVV10", "program": "our DFT code", "values": {"formation energy": -0.558, "cohesive energy": 6.3}, "volume_above_measured_percent": -3.2, "magnetic_order": "ferromagnetic", "vCPU_hours": 0.27, "longest_run": "Our DFT code, r²SCAN+rVV10 single point (14 atoms, 216 k-points, spin-polarised, light settings): 28 s on 4 vCPUs (Intel Xeon)"}], "hybrid functionals": [{"method": "B3LYP", "program": "our DFT code", "values": {"formation energy": -0.524}, "volume_above_measured_percent": -0.3, "magnetic_order": "ferromagnetic", "vCPU_hours": 5.9, "longest_run": "Our DFT code, B3LYP relaxation (14 atoms, 128 k-points, spin-polarised, 6 steps): 7.2 min on 16 vCPUs (Intel Xeon)", "notes_on_the_results": {"notes": ["Its formation energy is from distorted bcc Eu (space group Cmme, antiferromagnetic in the lowest state that our search found in B3LYP) and α-rhombohedral B (space group R-3m)."]}}, {"method": "HSE06", "program": "our DFT code", "values": {"formation energy": -0.488}, "volume_above_measured_percent": -1.6, "magnetic_order": "ferromagnetic, undecided", "vCPU_hours": 3.4, "longest_run": "Our DFT code, HSE06 relaxation (14 atoms, 128 k-points, spin-polarised, 5 steps): 5.2 min on 16 vCPUs (AMD EPYC)", "notes_on_the_results": {"notes": ["Its formation energy is from distorted bcc Eu (space group Cmme, antiferromagnetic in the lowest state that our search found in HSE06) and α-rhombohedral B (space group R-3m)."]}}, {"method": "HSE06+D3", "program": "our DFT code", "values": {"formation energy": -0.531}, "volume_above_measured_percent": -4.4, "magnetic_order": "ferromagnetic, undecided", "vCPU_hours": 2.3, "longest_run": "Our DFT code, HSE06+D3 relaxation (14 atoms, 128 k-points, spin-polarised, 5 steps): 3.5 min on 16 vCPUs (AMD EPYC)", "notes_on_the_results": {"notes": ["Its formation energy is from distorted bcc Eu (space group Cmme, antiferromagnetic in the lowest state that our search found in HSE06+D3) and α-rhombohedral B (space group R-3m)."]}}, {"method": "HSEsol", "program": "our DFT code", "values": {"formation energy": -0.493}, "volume_above_measured_percent": -3.1, "magnetic_order": "ferromagnetic, undecided", "vCPU_hours": 2.8, "longest_run": "Our DFT code, HSEsol relaxation (14 atoms, 128 k-points, spin-polarised, 4 steps): 2.8 min on 16 vCPUs (AMD EPYC)", "notes_on_the_results": {"notes": ["Its formation energy is from distorted bcc Eu (space group Cmme, antiferromagnetic in the lowest state that our search found in HSEsol) and α-rhombohedral B (space group R-3m)."]}}, {"method": "PBE0", "program": "our DFT code", "values": {"formation energy": -0.489}, "volume_above_measured_percent": -1.6, "magnetic_order": "ferromagnetic", "vCPU_hours": 4.0, "longest_run": "Our DFT code, PBE0 relaxation (14 atoms, 128 k-points, spin-polarised, 5 steps): 3.6 min on 16 vCPUs (AMD EPYC)", "notes_on_the_results": {"notes": ["Its formation energy is from distorted bcc Eu (space group Cmme, antiferromagnetic in the lowest state that our search found in PBE0) and α-rhombohedral B (space group R-3m)."]}}, {"method": "r²SCAN0", "program": "our DFT code", "values": {"formation energy": -0.536}, "volume_above_measured_percent": -1.7, "magnetic_order": "ferromagnetic", "vCPU_hours": 6.6, "longest_run": "Our DFT code, r²SCAN0 relaxation (14 atoms, 128 k-points, spin-polarised, 5 steps): 9.8 min on 16 vCPUs (Intel Xeon)", "notes_on_the_results": {"notes": ["Its formation energy is from distorted bcc Eu (space group Cmme, antiferromagnetic in the lowest state that our search found in r²SCAN0) and α-rhombohedral B (space group R-3m)."]}}, {"method": "r²SCANh", "program": "our DFT code", "values": {"formation energy": -0.543}, "volume_above_measured_percent": -2.1, "magnetic_order": "ferromagnetic, undecided", "vCPU_hours": 3.4, "longest_run": "Our DFT code, r²SCANh relaxation (14 atoms, 128 k-points, spin-polarised, 4 steps): 5.6 min on 16 vCPUs (Intel Xeon)", "notes_on_the_results": {"notes": ["Its formation energy is from distorted bcc Eu (space group Cmme, antiferromagnetic in the lowest state that our search found in r²SCANh) and α-rhombohedral B (space group R-3m)."]}}]}, "without_a_value": [{"methods": ["r²SCAN in ABINIT"], "why": "It ran, and gave no value of this that we count."}, {"methods": ["SCAN in VASP"], "why": "Our set-up doesn't run it."}, {"methods": ["revTPSS in VASP"], "why": "Our set-up doesn't run it."}, {"methods": ["MS2 in VASP"], "why": "Our set-up doesn't run it."}, {"methods": ["r²SCAN-L in VASP"], "why": "Our set-up doesn't run it."}, {"methods": ["OFR2 in VASP"], "why": "Our set-up doesn't run it."}]}